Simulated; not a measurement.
{"formula": "Pd2CuZn3Ga3", "space_group": "P-62m", "property": "plasma frequency and Fermi velocity", "method": {"name": "r²SCAN", "program": "The DFT code and BoltzTraP2 26.3.1", "known_error": "In our tests on 28 metals, its plasma frequencies missed the measured ones by 13% in the median and were mostly too high, most of all in the magnets Fe and FeSn, at 1.7 and 2.6 times the measured."}, "notes": ["BoltzTraP2 interpolated the bands from 144 irreducible k-points. The sums over the Fermi surface are at 300 K, without spin–orbit coupling. The plasma frequency is Drude's, unscreened. All electrons are taken to have one mean free path λ, which isn't calculated. Correlations that make electrons heavier are left out."], "structure": {"cell": {"a": 7.189, "c": 2.9}, "sites": [["Pd", "2c", "1/3", "2/3", 0], ["Cu", "1b", 0, 0, 0.5], ["Zn", "3f", 0.2822, 0, 0], ["Ga", "3g", 0.6325, 0, 0.5]], "relaxed_in": "r²SCAN", "starting_structure": "a calculated one from the Alexandria database"}, "values": {"plasma_frequency_eV": 5.87, "rms_fermi_velocity_1e5_m_per_s": 9.18, "resistivity_times_mean_free_path_1e-16_ohm_m2": 15.1, "lowest_plasma_frequency_eV": 5.02, "highest_plasma_frequency_eV": 6.25, "resistivity_times_mean_free_path_along_best_axis_1e-16_ohm_m2": 14.0, "resistivity_times_mean_free_path_along_worst_axis_1e-16_ohm_m2": 17.8}, "ground_state": {"method": "r²SCAN", "program": "dft", "energy_above_hull_meV_per_atom": 91, "magnetic_order": "none"}, "notes_on_the_results": {"notes": ["The plasma frequency is 6.25 eV in the ab plane and 5.02 along c, with a root mean square of 5.87. On their own k-mesh, these sums have 0.23 states per eV and atom at the Fermi level.", "The resistivity times λ is 14.0 × 10⁻¹⁶ Ω m² in the ab plane and 17.8 along c, with a harmonic mean of 15.1."]}, "run_times": {"this_property": ["r²SCAN single point with band energies, 2 runs (9 atoms, 504 k-points): 19 s (bands at 72 k-points) and 27 s (bands at 144 k-points) on 4 vCPUs (AMD EPYC).", "r²SCAN single point with band energies (9 atoms, 504 k-points, bands at 320 k-points): 21 s on 16 vCPUs (AMD EPYC).", "BoltzTraP2, band interpolation and Boltzmann transport, 2 runs (9 atoms): 10 s (5 bands, 144 irreducible k-points) and 12 s (7 bands, 72 irreducible k-points) on 4 vCPUs (AMD EPYC).", "Together these used 10 vCPU-minutes."]}}